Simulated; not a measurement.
{"formula": "SrBiCuTe3", "space_group": "P2_1/m", "property": "effective masses", "method": {"name": "r²SCAN+rVV10 without spin–orbit coupling or phonons, as the bare bands' conductivity masses, averaged over each edge's carriers at 300 K", "program": "The DFT code and BoltzTraP2 26.3.1"}, "notes": ["A carrier's mass is the harmonic mean over directions.", "The distance to the next band is the least at one k-point, among the states within 0.1 eV of the edge.", "Spin–orbit coupling on its heavy atoms can change the masses markedly.", "Values are capped at 50 mₑ. A heavier mass is only rough, and the interpolation's noise can make it far too light.", "Coordinates of k are in the reciprocal axes of the conventional cell.", "The remaining notes are on the crystal's structure and ground state.", "The ground state's two gaps alone don't show whether spin–orbit coupling has inverted the bands.", "r²SCAN+rVV10 puts Cu's and Ag's filled d levels too high, so such a compound's gap is typically 0.6 to 1.1 eV too narrow, and can close.", "With spin–orbit coupling a gap in r²SCAN+rVV10 is usually too narrow, unless the bands are inverted, so it needn't be nearer the real one than the gap without."], "caution": "Some of these results are doubtful; see the notes after them.", "structure": {"cell": {"a": 9.315, "b": 4.356, "c": 9.525, "beta": 102.33}, "sites": [["Sr", "2e", 0.1707, 0.25, 0.2459], ["Bi", "2e", 0.6636, 0.25, 0.1532], ["Cu", "2e", 0.0657, 0.25, 0.5653], ["Te", "2e", 0.1057, 0.25, 0.8684], ["Te", "2e", 0.5696, 0.25, 0.8191], ["Te", "2e", 0.7808, 0.25, 0.4834]], "relaxed_in": "r²SCAN+rVV10", "starting_structure": "a calculated one from the Alexandria database"}, "values": {"electron_mass_mₑ": 0.29, "electron_masses_by_direction_mₑ": {"along b": 0.14, "at 2° from the normal to the bc plane": 0.4, "at 2° from c": 1.6}, "electron_density_of_states_mass_mₑ": 0.43, "effective_density_of_conduction_states_at_300_K_per_cm3": 7.1e+18, "conduction_bottom_at": "zone-boundary point k = (0.5, 0, 0)", "distance_to_the_next_conduction_band_eV": 0.17, "hole_mass_mₑ": 0.82, "hole_masses_by_direction_mₑ": {"along b": 0.28, "at 5° from the normal to the ab plane": 34, "at 5° from a": "over 50"}, "hole_density_of_states_mass_mₑ": 3.8, "effective_density_of_valence_states_at_300_K_per_cm3": 1.8e+20, "valence_top_at": "zone-boundary point k = (0, 0, 0.5)", "distance_to_the_next_valence_band_eV": 0.38}, "ground_state": {"method": "r²SCAN+rVV10", "program": "dft", "energy_above_hull_meV_per_atom": 53, "magnetic_order": "none"}, "notes_on_the_results": {"notes": ["Holes, whose edge lies at the zone-boundary point k = (0, 0, 0.5): 0.28 mₑ along b, 34.2 at 5° from the normal to the ab plane and 63 at 5° from a, with a harmonic mean of 0.82. Their density-of-states mass, with all bands and valleys, is 3.78 mₑ. At the edge's own wavevector, the next band lies 0.63 eV lower. Among the states within 0.1 eV of the edge, that vertical distance falls to about 0.38 eV.", "HSE06 puts the valence top at zone-boundary point k = (0.5, 0, −0.5), so the holes' masses may differ from these.", "Spin–orbit coupling may invert these bands, which would make these masses false."], "on_the_method": {"known_error": "Spin–orbit coupling takes much of this crystal's gap, so these masses can be far off, which our tests don't cover."}}, "run_times": {"this_property": ["r²SCAN+rVV10 single point with band energies, 6 runs (12 atoms, 72 k-points): from 12 s (bands at 48 k-points) to 54 s (bands at 320 k-points) on 16 vCPUs (AMD EPYC), summing to 2.9 min.", "r²SCAN+rVV10 single point with band energies (12 atoms, 72 k-points, bands at 1 k-point): 18 s on 4 vCPUs (AMD EPYC).", "BoltzTraP2, band interpolation and Boltzmann transport (12 atoms, 5 bands, 745 irreducible k-points): 28 s on 4 vCPUs (AMD EPYC).", "Together these used 50 vCPU-minutes."]}}